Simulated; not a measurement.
{"reaction": "[Pd(H₂O)₄]²⁺ + CH₂N₅⁻ ⇌ [Pd(CH₃N₅)(OH)(H₂O)₂]⁺ + H₂O", "what": "Binding of CH₂N₅⁻, to give Pd(II) with 1 × 5-aminotetrazolate, at a net charge of +1", "ligand": {"name": "5-aminotetrazolate", "as_a_neutral_molecule": "CH₃N₅", "SMILES_without_its_movable_protons,_and_with_its_donors_numbered": "Nc1[n-:1][n:2][n:3][n:4]1"}, "about": "An equilibrium in water at 25 °C and infinite dilution, of the sort that decides what wet etches, cleans and polishes dissolve and keep in solution. A complex here has one central atom, and is given in its lowest form found, with whatever number of bound waters that has. Ions and ligands are crossed to fill series, so many of these species would really precipitate, polymerise or react further, or form too slowly to be seen, and none of that is considered.", "series": ["Binding of CH₂N₅⁻, to give M(II) with 1 × 5-aminotetrazolate, at a net charge of +1", "Binding of L, with a charge of −1, to give Pd(II) with 1 × L, at a net charge of +1", "Binding of CH₂N₅⁻, to give Pd(II) with n × 5-aminotetrazolate, at a net charge of +2 − n"], "method": {"solvent": "There are two models of the water, both inside a continuum. The fuller one gives each solute 12 explicit outer waters, beyond any that are bound to its centre. The other has no outer waters. The continuum has no hydrogen bonds, and hydrates small or highly charged ions too weakly, so without outer waters a reaction that neutralises charge is often too favourable by many powers of ten.", "structures": "The learned potential OrbMol-v2, with a cheap continuum and corrections from DFT, searched the number of bound waters, the donors, the protons' places, the shape and the conformation. The lowest forms were then relaxed in B3LYP-D4 by PySCF, in C-PCM water with SMD's radii, with def2-SVP on H to F, def2-TZVP on heavier atoms (less the main groups' f functions), and diffuse functions on N, chalcogens and halogens. They were ranked by their free energy in ωB97M-V, the main method, less 8 kJ/mol for each bound water, which is our estimate of its gain from outer waters. The lowest was given outer waters, as were any close second and any likely form with one or two more bound waters, which may last only among outer ones. The lowest of those was then taken, by that method and the potential's vibrations, or by DFT's own where those were in doubt. It's used in every method. The model with no outer waters uses the form from which that cluster was begun, which needn't be its own lowest. Except under its clusters, a species is described below as it is with no outer waters.", "outer_waters": "The learned potential searched about 250 arrangements of the outer waters on that form, and B3LYP-D4 relaxed the whole of the likeliest cluster in which the solute keeps its protons and ligands. Its vibrations are from one-sided differences of DFT's forces, less the potential's estimate of their anharmonic error. A solute X has the chemical potential of X(H₂O)₁₂, less that of (H₂O)₁₂ at a twelfth of the liquid's concentration. One minimum so stands for the liquid's many arrangements. Bound waters may come off as it relaxes, which leaves more than 12 outer ones, and those further ones are subtracted at water's own chemical potential. The solute's conformation isn't searched again among the waters, so it may keep an inner hydrogen bond that they would really open. A free ligand, or an ion with only water's ligands, usually has the mean of two or three independent searches. Any CCSD(T) value with outer waters is ωB97M-V's, plus what CCSD(T) changes in the reaction without them, in which each proton is for this counted as H₃O⁺ less H₂O. There is none if a species has another form among the waters.", "free_energies": "All methods share the terms for nuclear motion: a rigid rotor with B3LYP-D4's unscaled harmonic vibrations, from differences of its forces, with Grimme's free-rotor entropy for modes under about 100 cm⁻¹. Small imaginary wavenumbers, which waters' nearly free turns often give, count as real. The terms include the spin's multiplicity and the symmetry number, which for a complex and its clusters is that of its donors on the nearest ideal polyhedron, halved if it's chiral and its ligand isn't. A linear complex has the whole molecule's, if that is larger. Other forms, conformers and orbital degeneracy aren't counted. Solutes are at 1 mol/L, and water is the pure liquid.", "energies": "Final energies are single points by PySCF, in the def2-TZVPD basis with density fitting, in SMD's continuum of water at 25 °C, with SMD18's radii for Br and I and at least 2 Å for each metal. Elements past Kr have def2's scalar-relativistic core potentials, and there is no other relativity, no spin–orbit coupling and no counterpoise correction. The second continuum is C-PCM, with 1.2 times the van der Waals radii (1.32 Å for H, and at least 2.4 Å for metals) and no surface tensions. The values in a vacuum are on the same structures. There most ions with two or more negative charges don't bind their last electrons, which only the basis holds in. CCSD(T) is a composite estimate of its basis limit in a vacuum, with ωB97M-V's solvation energy added: Hartree–Fock in quadruple zeta, MP2's correlation extrapolated from triple and quadruple zeta (both by PySCF), and Psi4's DLPNO-CCSD(T) less its local MP2 in triple zeta, with its normal cut-offs, but for a tight one on pairs and looser ones on triples. The bases are jun-cc-pV(n+d)Z for H, B to F and Al to Cl, cc-pwCVnZ for the d block, and aug-cc-pwCVnZ less its highest diffuse shell for the heavier p block, with core potentials from Cu on. The d block's outer cores and the heavier p block's d shells are correlated, and other cores are frozen. On 14 small reactions of ours, the local approximation was 0.014 eV (0.6% of their mean size) from canonical CCSD(T) on average, and at most 0.04 eV (3%), and bound every complex a little too weakly.", "water": "With outer waters, a water molecule's chemical potential is the step from (H₂O)₁₂ to (H₂O)₁₃, by the means of about 16 searches of each. Without them, it's that of one molecule in the continuum, at 55.34 mol/L.", "properties": "Charges, spins and Wiberg's bond orders are of ωB97M-V's orbitals in SMD, in intrinsic atomic orbitals that are built on the free atoms' Hartree–Fock orbitals. The frontier levels are that calculation's too, where the lowest empty one is often a diffuse state, and the dipole is about the centre of mass.", "tests": "Of 464 species that were searched again with twice the starts, 13 came out over 14 kJ/mol lower with outer waters, which is 2.5 powers of ten in a constant, and 13 as much higher. The largest fall was 25 kJ/mol. Of 925 searches of outer waters on ions that had several, 1 ended over 25 kJ/mol above their middle one, or the lower of two. Such a stray is left out, but wouldn't be noticed in a complex with a ligand, which nearly always has only one. In 189 reactions with no outer waters, ωB97M-V/def2-QZVPPD was 2.9 kJ/mol from the main method on average (4.2% of their free energies' mean size). In 189 reactions with no outer waters, ωB97M-V by Psi4 was 0.9 kJ/mol from the main method on average (1.3% of their free energies' mean size).", "runs": "The runs below include those on rival forms, whose warnings needn't apply to the forms that are used."}, "doubts": ["Some of these results are doubtful; see the notes after them."], "results": [{"model": "with 12 outer waters", "equation": "[Pd(H₂O)₄]²⁺ + CH₂N₅⁻ ⇌ [Pd(CH₃N₅)(OH)(H₂O)₂]⁺ + H₂O", "known_error": "Against 553 binding constants that were measured, or follow from measured constants, ωB97M-V's values with 12 outer waters were 2.5 powers of ten off on average (50% of their mean size), with a mean error of +1.8. The other methods' average misses were: PBE0-D3(BJ) 3.3, r²SCAN-D4 2.9, CCSD(T) 2.5 (on 131). Between like-charged cases that differ only in the ion or the ligand, the 2741 changes were off by 67% of their measured mean size, and 92% of the 1754 of a power of ten or more had the right sign. Within one oxidation state, the 2708 changes were off by 67% of their measured mean size, and 92% of the 1736 of a power of ten or more had the right sign. The check of ωB97M-V, whose marks were 2 powers of ten, 50% and 85%, was missed. For the 270 with a ligand that we class, like this one, as binding by one donor, the mean error was +0.3, with a standard deviation of 1.9. For the 137 with this case's charges, the mean error was +1.3, with a standard deviation of 2.0. For the 11 with this ion, the mean error was +0.3, with a standard deviation of 1.9. Too few have this ligand to give an error for those.", "scatter": "Independent searches of one solute's outer waters scatter by about 6 kJ/mol, which here is a standard deviation of about 1.3 in the value.", "log₁₀ K of binding": {"ωB97M-V": 8.6, "PBE0-D3(BJ)": 9.7, "r²SCAN-D4": 10.2, "CCSD(T)": 9.3}, "agreement": "The 4 methods agree in sign, and span 1.6, or 19% of ωB97M-V's value. They share the structures and the model of the water, whose errors aren't in that spread."}, {"model": "with no outer waters", "equation": "[Pd(H₂O)₄]²⁺ + CH₂N₅⁻ ⇌ [Pd(CH₃N₅)(OH)(H₂O)₂]⁺ + H₂O", "known_error": "Against 553 binding constants that were measured, or follow from measured constants, ωB97M-V's values with no outer waters were 9.3 powers of ten off on average (185% of their mean size), with a mean error of +9.3. The other methods' average misses were: PBE0-D3(BJ) 10.0, r²SCAN-D4 10.1, LC-ωPBE-D3(BJ) 10.4, CCSD(T) 9.1 (on 188). Between like-charged cases that differ only in the ion or the ligand, the 2741 changes were off by 121% of their measured mean size, and 93% of the 1754 of a power of ten or more had the right sign. Within one oxidation state, the 2708 changes were off by 120% of their measured mean size, and 93% of the 1736 of a power of ten or more had the right sign. The check of ωB97M-V, whose marks were 2 powers of ten, 50% and 85%, was missed. For the 270 with a ligand that we class, like this one, as binding by one donor, the mean error was +6.9, with a standard deviation of 5.1. For the 137 with this case's charges, the mean error was +7.7, with a standard deviation of 4.2. For the 11 with this ion, the mean error was +6.0, with a standard deviation of 3.2. Too few have this ligand to give an error for those.", "log₁₀ K of binding": {"ωB97M-V": 17.9, "PBE0-D3(BJ)": 21.2, "r²SCAN-D4": 21.9, "LC-ωPBE-D3(BJ)": 20.3, "CCSD(T)": 18.5}, "agreement": "The 5 methods agree in sign, and span 4.0, or 22% of ωB97M-V's value. They share the structures and the model of the water, whose errors aren't in that spread.", "in_another_continuum": {"ωB97M-V in C-PCM": 25.0}}], "free_energy's_parts_kJ_per_mol": {"ωB97M-V energy in a vacuum": -1060.3, "ωB97M-V SMD solvation": 939.0, "B3LYP-D4 nuclear motion, with spin and symmetry": 19.0, "total with no outer waters": -102.2, "ωB97M-V change to the model with outer waters": 53.0, "total with 12 outer waters": -49.3}, "species": [{"species": "[Pd(H₂O)₄]²⁺", "spin": "singlet", "spins_tried": ["singlet"], "coordination_number": 4, "shape": "square planar", "bonds_to_the_centre": [{"donor": "H₂O", "B3LYP-D4_lengths_Å": [2.037, 2.037, 2.039, 2.039], "ωB97M-V_bond_orders": [0.34, 0.34, 0.33, 0.33]}], "ωB97M-V_charges_e": {"Pd": 1.11, "H₂O, on average": 0.22}, "most_positive_proton": {"on": "O", "ωB97M-V_charge_e": 0.457, "B3LYP-D4_bond_length_Å": 0.976}, "ωB97M-V_levels_eV": {"highest filled": -11.048, "lowest empty": -1.159}, "ωB97M-V_dipole_D": 3.67, "ωB97M-V_SMD_solvation_energy_kJ_per_mol": -980.7, "CCSD_T1_diagnostic": 0.0158, "B3LYP-D4_zero_point_energy_kJ_per_mol": 270.7, "B3LYP-D4_symmetric_stretch_of_the_bonds_to_the_centre_cm⁻¹": 446, "symmetry_number": 8, "searched": {"relaxations by the learned potential": 264, "constitutions ranked by DFT": 4, "forms that DFT began to relax": 5}, "its_clusters_with_outer_waters": [{"hydrogen_bonds_given_to_the_outer_waters": 8, "hydrogen_bonds_taken_from_them": 2, "ωB97M-V_charge_on_them_e": 0.71, "B3LYP-D4_bonds_to_the_centre_Å": {"H₂O": [2.032, 2.036, 2.036, 2.044]}, "ωB97M-V_chemical_potential_less_that_with_no_outer_waters_kJ_per_mol": -66.3}, {"hydrogen_bonds_given_to_the_outer_waters": 8, "hydrogen_bonds_taken_from_them": 2, "ωB97M-V_charge_on_them_e": 0.65, "B3LYP-D4_bonds_to_the_centre_Å": {"H₂O": [2.03, 2.038, 2.04, 2.048]}, "ωB97M-V_chemical_potential_less_that_with_no_outer_waters_kJ_per_mol": -47.0}, {"hydrogen_bonds_given_to_the_outer_waters": 8, "hydrogen_bonds_taken_from_them": 2, "ωB97M-V_charge_on_them_e": 0.74, "B3LYP-D4_bonds_to_the_centre_Å": {"H₂O": [2.034, 2.034, 2.035, 2.043]}, "ωB97M-V_chemical_potential_less_that_with_no_outer_waters_kJ_per_mol": -60.4}]}, {"species": "CH₂N₅⁻", "spin": "singlet", "most_positive_proton": {"on": "N", "ωB97M-V_charge_e": 0.323, "B3LYP-D4_bond_length_Å": 1.018}, "ωB97M-V_most_negative_donor's_charge_e": -0.46, "ωB97M-V_levels_eV": {"highest filled": -8.246, "lowest empty": 1.527}, "ωB97M-V_dipole_D": 6.86, "ωB97M-V_SMD_solvation_energy_kJ_per_mol": -283.6, "CCSD_T1_diagnostic": 0.0136, "B3LYP-D4_zero_point_energy_kJ_per_mol": 131.9, "symmetry_number": 1, "searched": {"relaxations by the learned potential": 176, "constitutions ranked by DFT": 1, "forms that DFT began to relax": 3}, "its_clusters_with_outer_waters": [{"hydrogen_bonds_given_to_the_outer_waters": 1, "hydrogen_bonds_taken_from_them": 5, "ωB97M-V_charge_on_them_e": -0.41, "ωB97M-V_chemical_potential_less_that_with_no_outer_waters_kJ_per_mol": 4.0}, {"hydrogen_bonds_given_to_the_outer_waters": 1, "hydrogen_bonds_taken_from_them": 6, "ωB97M-V_charge_on_them_e": -0.39, "ωB97M-V_chemical_potential_less_that_with_no_outer_waters_kJ_per_mol": 0.6}, {"hydrogen_bonds_given_to_the_outer_waters": 2, "hydrogen_bonds_taken_from_them": 6, "ωB97M-V_charge_on_them_e": -0.38, "ωB97M-V_chemical_potential_less_that_with_no_outer_waters_kJ_per_mol": 3.7}]}, {"species": "[Pd(CH₃N₅)(OH)(H₂O)₂]⁺", "spin": "singlet", "spins_tried": ["singlet"], "coordination_number": 4, "shape": "square planar", "opposite_each_other": ["H₂O and OH", "H₂O and ring N (like atom 1) of CH₃N₅"], "bonds_to_the_centre": [{"donor": "ring N (like atom 1) of CH₃N₅", "B3LYP-D4_lengths_Å": [2.003], "ωB97M-V_bond_orders": [0.43]}, {"donor": "OH", "B3LYP-D4_lengths_Å": [1.976], "ωB97M-V_bond_orders": [0.53]}, {"donor": "H₂O", "B3LYP-D4_lengths_Å": [2.084, 2.102], "ωB97M-V_bond_orders": [0.25, 0.24]}], "ωB97M-V_charges_e": {"Pd": 0.97, "CH₃N₅": 0.25, "H₂O, on average": 0.16, "OH": -0.54}, "the_ligands'_movable_protons_are_on": {"ring N (like atom 1)": 1}, "most_positive_proton": {"on": "O", "ωB97M-V_charge_e": 0.447, "B3LYP-D4_bond_length_Å": 0.974}, "ωB97M-V_levels_eV": {"highest filled": -9.538, "lowest empty": -0.045}, "ωB97M-V_dipole_D": 2.52, "ωB97M-V_SMD_solvation_energy_kJ_per_mol": -294.4, "CCSD_T1_diagnostic": 0.018, "B3LYP-D4_zero_point_energy_kJ_per_mol": 342.1, "symmetry_number": 1, "searched": {"relaxations by the learned potential": 660, "constitutions ranked by DFT": 58, "forms that DFT began to relax": 9}, "B3LYP-D4_harmonic_wavenumbers_cm⁻¹": "44 84 143 147 160 173 197 210 227 261 269 291 303 325 394 410 464 530 570 610 641 671 724 743 758 774 786 929 1044 1072 1090 1154 1202 1355 1464 1496 1526 1583 1593 1712 3210 3576 3620 3637 3712 3762 3763 3783", "B3LYP-D4_atoms_Å": "Pd 0.000 0.000 0.000; N -2.683 0.626 -2.143; C -2.831 0.832 -0.845; N -1.894 0.641 0.107; N -2.441 0.971 1.299; N -3.645 1.351 1.145; N -3.919 1.275 -0.177; H -1.761 0.253 -2.431; H -3.455 0.771 -2.787; O 0.177 0.347 2.065; O -0.149 -0.343 -1.940; O 1.962 -0.701 -0.038; H 0.590 0.129 -2.358; H 2.203 -1.056 -0.912; H -0.704 0.586 2.420; H -4.836 1.532 -0.544; H 0.464 -0.441 2.559; H 2.619 -0.007 0.153", "its_clusters_with_outer_waters": [{"hydrogen_bonds_given_to_the_outer_waters": 6, "hydrogen_bonds_taken_from_them": 4, "ωB97M-V_charge_on_them_e": 0.26, "B3LYP-D4_bonds_to_the_centre_Å": {"ring N (like atom 1) of CH₃N₅": [2.009], "OH": [1.992], "H₂O": [2.07, 2.085]}, "ωB97M-V_chemical_potential_less_that_with_no_outer_waters_kJ_per_mol": -11.2}], "the_first_cluster's_B3LYP-D4_atoms_Å": "Pd 0.000 0.000 0.000; N -2.885 0.848 -1.826; C -2.993 0.455 -0.567; N -1.990 0.084 0.262; N -2.538 -0.241 1.451; N -3.803 -0.096 1.401; N -4.122 0.335 0.164; H -1.927 0.864 -2.206; H -3.715 1.197 -2.322; O 0.196 -0.538 2.005; O -0.197 0.374 -1.947; O 2.050 -0.111 -0.266; H 0.577 0.899 -2.225; H 2.242 -1.079 -0.471; H -0.699 -0.702 2.361; H -5.126 0.494 -0.121; H 0.709 -1.429 2.029; H 2.596 0.142 0.535; O 1.530 1.463 3.406; H 0.948 0.807 2.962; H 1.171 2.329 3.158; O 0.263 -2.162 -2.746; H 0.593 -2.161 -3.657; H 0.088 -1.203 -2.527; O 3.927 -1.908 2.964; H 4.704 -2.345 2.586; H 3.916 -1.006 2.565; O -6.703 0.813 -0.555; H -7.228 0.019 -0.741; H -7.094 1.211 0.271; O 4.467 -3.806 -1.794; H 4.803 -4.505 -1.210; H 5.198 -3.170 -1.853; O 3.527 0.573 1.834; H 4.238 1.204 1.647; H 2.896 1.031 2.451; O 1.539 -2.728 1.902; H 1.719 -2.811 0.937; H 2.420 -2.514 2.301; O 2.153 -2.665 -0.828; H 1.502 -2.605 -1.573; H 2.975 -3.077 -1.187; O -7.586 1.775 1.800; H -6.985 1.283 2.415; H -7.378 2.712 1.933; O -5.916 0.226 3.332; H -5.559 0.638 4.134; H -5.134 0.063 2.759; O -5.436 1.799 -2.848; H -5.970 1.567 -2.057; H -5.495 2.764 -2.918; O 2.434 1.621 -2.412; H 2.885 1.181 -3.148; H 2.498 0.989 -1.663"}], "notes_on_the_results": {"doubts": ["[Pd(H₂O)₄]²⁺: In a cluster with outer waters: It has an imaginary wavenumber of 133i cm⁻¹, which was counted as real, so it may not be a minimum."]}, "run_times": ["a search by a learned potential (OrbMol-v2, with a cheap continuum), with single points by B3LYP-D4 in C-PCM water in PySCF, 3 runs (3 to 13 atoms): 18 to 96 s each on 8 vCPUs (AMD EPYC).", "relaxation of the likeliest forms by B3LYP-D4 in C-PCM water, in PySCF, 3 runs (3 to 13 atoms): 17 to 424 s each on 4 vCPUs (AMD EPYC).", "a search by a learned potential (OrbMol-v2, with a cheap continuum), with single points and forces by B3LYP-D4 in C-PCM water in PySCF (13 atoms): 104 s on 8 vCPUs (AMD EPYC).", "vibrations by B3LYP-D4 in C-PCM water, in PySCF, 3 runs (3 to 13 atoms): 5 to 297 s each on 4 vCPUs (AMD EPYC).", "def2-TZVPD single points in PySCF, in four functionals in SMD water, and in ωB97M-V also in C-PCM and a vacuum, 8 runs (3 to 18 atoms): 11 to 578 s each on 4 vCPUs (AMD EPYC, Intel Xeon).", "a search of outer waters by a learned potential (OrbMol-v2, with a cheap continuum), 7 runs (44 to 54 atoms): 503 to 1,031 s each on 32 vCPUs (AMD EPYC, Intel Xeon).", "relaxation with outer waters by B3LYP-D4 in C-PCM water, in PySCF, 7 runs (44 to 54 atoms): 413 to 1,097 s each on 16 vCPUs (AMD EPYC, Intel Xeon).", "vibrations with outer waters by B3LYP-D4 in C-PCM water, in PySCF, 11 runs (44 to 54 atoms): 1,059 to 2,404 s each on 32 vCPUs (AMD EPYC, Intel Xeon).", "def2-TZVPD single points in PySCF, in three functionals in SMD water, 6 runs (44 to 49 atoms): 691 to 1,022 s each on 16 vCPUs (AMD EPYC, Intel Xeon).", "a search by a learned potential (OrbMol-v2, with a cheap continuum), with single points by B3LYP-D4 in C-PCM water in PySCF (21 atoms): 152 s on 16 vCPUs (Intel Xeon).", "relaxation of the likeliest forms by B3LYP-D4 in C-PCM water, in PySCF (18 atoms): 527 s on 8 vCPUs (Intel Xeon).", "a search by a learned potential (OrbMol-v2, with a cheap continuum), with single points and forces by B3LYP-D4 in C-PCM water in PySCF, 2 runs (21 atoms): 398 to 399 s each on 16 vCPUs (AMD EPYC).", "vibrations by B3LYP-D4 in C-PCM water, in PySCF (18 atoms): 328 s on 16 vCPUs (AMD EPYC).", "def2-TZVPD single points in PySCF, in three functionals in SMD water (54 atoms): 1,235 s on 32 vCPUs (Intel Xeon)."]}